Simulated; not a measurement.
{"material": "A free film of tetragonal (P4₂/nmc) Hf0.5Zr0.5O2 with (001) faces, 6 layers of cations thick, at its crystal's own lattice, with 2 × (H2O taken up) on each face of the cell", "series": ["A free film of tetragonal (P4₂/nmc) Hf0.5Zr0.5O2 with (001) faces, 6 layers of cations thick, at its crystal's own lattice, with both faces ended alike. What changes is the ending.", "A free film of Hf0.5Zr0.5O2 with faces that come from the fluorite cube's {100}, 6 layers of cations thick, at its crystal's own lattice, with 2 × (H2O taken up) on each face of the cell. What changes is the phase and its face.", "A free film of tetragonal (P4₂/nmc) Hf0.5Zr0.5O2 with (001) faces, 6 layers of cations thick, at its crystal's own lattice, with n × (H2O taken up) on each face of the cell. What changes is the number n.", "A free film of tetragonal (P4₂/nmc) Hf0.5Zr0.5O2 with (001) faces, at its crystal's own lattice, with 2 × (H2O taken up) on each face of the cell. What changes is the thickness."], "method": "Plane-wave PAW DFT in VASP 6.6.1, with static nuclei and a 600 eV cutoff, on a neutral periodic film of Zr6Hf6O28H8 with 14 Å of vacuum and a dipole correction. It was cut from the crystal's r²SCAN+rVV10 structure (indexed on a cell of 3.580, 3.580 and 5.181 Å at 90.0°, 90.0° and 90.0°), with a face of 5.063 × 5.063 Å at 90.0°. Hf and Zr fill alternate planes, which cross the film. Energies are on a 2×2 k-mesh that is shifted off Γ. Levels are on a 2×2 one with Γ, which can miss a band's edge, and so are HSE06's energies, as differences from r²SCAN+rVV10's. One-shot HSE06 is HSE06's energy and levels on r²SCAN+rVV10's orbitals, without self-consistency. There is no vibrational energy, substrate or electrode. The learned potential PET-MAD, with an electrostatic term of ours, relaxed 662 arrangements of a face on 1 cut of the crystal, with the inside held, and then 88 whole films. It also relaxed 37 starts made from the forms that like films take at another thickness or strain, in a smaller cell or in a like compound, or from its own with Hf and Zr exchanged. With steps from PET-MAD, r²SCAN+rVV10 relaxed 5 structures, and this is the lowest that keeps the phase. The others ended -0.12, -0.16, -0.42 and -0.66 eV from it. One that only DFT keeps may have little or no barrier against leaving its phase. No larger cell was searched, and no other phase unless this film or a like one fell into it. Every atom was free, with no symmetry. The other functionals' values are single points on that structure and on its crystal's. By our own marks, a film keeps its phase if at most a twentieth of its middle layers' bonds break, as few are new, and as vectors they lie within 0.3 Å of the crystal's on average, and keep 40% of the differences between their lengths. A bond that moves by over 1.2 Å counts as broken.", "known_errors": ["r²SCAN+rVV10's adsorption energies of water, with no vibrations, against 10 heats measured on oxides' powders: 39% off on average (our mark is 25%), and 10 are too large in size; the changes between them are 59% off (mark 50%), and 26 of 33 go the right way. This missed our marks.", "r²SCAN+rVV10's adsorption energies of water and ammonia, with no vibrations, against 6 from thermal desorption off single faces of TiO2 and MgO: 24% off on average (our mark is 25%), and 5 are too large in size; the changes between them are 40% off (mark 50%), and 6 of 6 go the right way. This met our marks.", "r²SCAN+rVV10's surface energies with water, against 7 measured on powders: 62% off on average (our mark is 25%), and 0 are too large in size; the changes between them are 92% off (mark 50%), and 13 of 17 go the right way. This missed our marks.", "The crystals' ionisation energies in HSE06, one-shot or self-consistent, against 9 from photoemission on oxides and GaN: 7% off on average (our mark is 10%), and 3 are too large in size; the changes between them are 71% off (mark 50%), and 24 of 27 go the right way. This missed our marks.", "A search with twice the effort, from another seed, found a lower form, by over 0.02 J/m², in 3 of 34 films with an ending or moved ions that keep their phase. The largest gain was 0.09 J/m², or 8% of their mean surface energy.", "The records give the forms so found, but a film with no such start may have missed as much.", "With hydrogen on the faces, the levels depend on which of several nearly tied arrangements is lowest. In 33 of our first 94 watered films with several forms, those within 0.1 eV of each other differed by over 0.5 eV in the vacuum's step, and by up to 1.9 eV, or 30% of an ionisation energy.", "In PBEsol, Quantum ESPRESSO's energies for each area differ from VASP's by 1.1% on average, in 82 of our bare films.", "On average over the 306 of our bare Hf0.5Zr0.5O2 films that had both, one-shot HSE06 differs from self-consistent HSE06 by 0.2% in the energy for each area, +0.05 eV (+0.6%) in the ionisation energy and +0.13 eV (+2.4%) in the gap."], "doubts": ["Some of these results are doubtful; see the notes after them."], "thickness_at_the_crystal's_density_nm": 1.55, "r²SCAN+rVV10_phase": "Of the 48 bonds that its middle has as cut, it has broken 2, and it has made 0 new. As vectors they lie 0.27 Å from the crystal's, and have 121% of the differences between their lengths. The coordination there is 6.4. So it keeps its phase. It is only metastable, as another film that was found lies 0.66 eV a cell (55 meV per cation) lower in r²SCAN+rVV10, at the same lattice. Of the 48 bonds that that one's middle has as cut, it has broken 6, and it has made 0 new. As vectors they lie 0.60 Å from the crystal's, and have 161% of the differences between their lengths. The coordination there is 6.6. So it has left its phase, as it was cut. Of the compound's crystals that we calculated, each turned and strained to fit, the nearest to its middle is monoclinic (P2₁/c), with the atoms a root-mean-square 0.13 Å off, and the next is non-polar orthorhombic (Pbcn), at 0.35 Å.", "energies": {"about": "The film's energy over that of its crystal and the gases, for the area of its two faces, so it's their mean. The cell takes up 4 H2O, as free molecules at 0 K.", "surface_energy_J_per_m2": {"r²SCAN+rVV10": -0.11, "r²SCAN": -0.181, "PBEsol": -0.203, "LDA": -0.446, "one-shot HSE06": -0.063, "HSE06": -0.064}, "the_compound's_usual_phase": "monoclinic (P2₁/c)", "the_film's_energy_over_that_phase's_crystal_and_the_gases_meV_per_cation": {"r²SCAN+rVV10": 65.2, "r²SCAN": 65.5, "PBEsol": 52.4, "LDA": -34.5, "one-shot HSE06": 108.8, "HSE06": 107.3}, "its_own_crystal's_part_of_that_meV_per_cation": {"r²SCAN+rVV10": 94.5, "r²SCAN": 113.7, "PBEsol": 106.7, "LDA": 84.5, "one-shot HSE06": 125.5, "HSE06": 124.3}, "coverage": "7.80 × (H2O taken up) per nm²", "energy_of_the_change_from_the_bare_film_eV": {"for": "each (H2O taken up)", "r²SCAN+rVV10": -1.45, "r²SCAN": -1.286, "PBEsol": -1.278, "LDA": -1.72, "one-shot HSE06": -1.088, "HSE06": -1.09, "methods_agree_on_the_sign": "yes"}}, "r²SCAN+rVV10_stress": {"about": "The film's stress beyond its crystal's, as the mean of its two faces. It's positive where a face would shrink, and x is along the cell's first axis.", "surface_stress_N_per_m": {"xx": -2.63, "yy": 0.48, "xy": -1.49}}, "levels_eV": {"the_top's_vacuum_over_the_bottom's": {"r²SCAN+rVV10": 0.0, "r²SCAN": 0.0, "PBEsol": 0.0, "LDA": 0.0, "HSE06": 0.0}, "about_the_edges": "Against the vacuum beside each face. The film's own edges are its last filled and first empty levels, wherever in the film they lie. The crystal's edges are those of the bulk, placed by the mean potential at the middle layers' cations, so they leave out surface states and confinement.", "the_film's_own_edges": {"r²SCAN+rVV10": {"top": {"ionisation_energy": 6.52, "electron_affinity": 1.79}, "bottom": {"ionisation_energy": 6.52, "electron_affinity": 1.79}, "gap": 4.73}, "one-shot HSE06": {"top": {"ionisation_energy": 7.28, "electron_affinity": 1.3}, "bottom": {"ionisation_energy": 7.28, "electron_affinity": 1.3}, "gap": 5.98}, "HSE06": {"top": {"ionisation_energy": 7.25, "electron_affinity": 1.37}, "bottom": {"ionisation_energy": 7.25, "electron_affinity": 1.37}, "gap": 5.89}}, "the_crystal's_edges": {"r²SCAN+rVV10": {"top": {"ionisation_energy": 6.6, "electron_affinity": 1.79}, "bottom": {"ionisation_energy": 6.6, "electron_affinity": 1.79}, "gap": 4.81}, "one-shot HSE06": {"top": {"ionisation_energy": 7.31, "electron_affinity": 1.28}, "bottom": {"ionisation_energy": 7.31, "electron_affinity": 1.28}, "gap": 6.03}, "HSE06": {"top": {"ionisation_energy": 7.29, "electron_affinity": 1.36}, "bottom": {"ionisation_energy": 7.29, "electron_affinity": 1.35}, "gap": 5.94}}, "change_in_the_crystal's_ionisation_energy_from_the_bare_film_as_the_faces'_mean": {"r²SCAN+rVV10": -1.62, "one-shot HSE06": -1.62, "HSE06": -1.65, "methods_agree_on_the_sign": "yes"}}, "r²SCAN+rVV10_structure": {"about": "Coordinations are Hoppe's effective ones, with their weighted bond lengths. An anion's charge is Bader's, with its hydrogens'. A face's anions are those down to 1.2 Å under its outer layer of cations.", "space_group_within_0.05_A": "Pc", "its_cut_leaves_two_like_faces": true, "the_crystal": {"coordination": 6.7, "bond_A": 2.15, "bader_charge_e": 2.68, "anions": ["8 O on 4 cations at 2.22 Å, -1.34 e"]}, "layers_of_cations_from_the_top": {"coordination": [6.2, 6.3, 6.4, 6.4, 6.3, 6.2], "bond_A": [2.123, 2.121, 2.127, 2.127, 2.121, 2.123], "bader_charge_e": [2.66, 2.67, 2.67, 2.67, 2.67, 2.66]}, "spacings_between_them_A": [2.662, 2.639, 2.597, 2.64, 2.661], "their_changes_from_the_crystal's_percent": [2.8, 1.9, 0.2, 1.9, 2.7], "each_face's_anions_and_any_foreign_ones_inside": {"top": ["1 O on 2 cations at 2.00 Å, -1.26 e", "1 O on 3 cations at 2.13 Å, -1.34 e", "1 O on 4 cations at 2.19 Å, -1.34 e", "2 OH on 2 cations at 2.21 Å, -0.70 e", "1 OH2 on 1 cation at 2.35 Å, +0.01 e"], "bottom": ["1 O on 2 cations at 2.00 Å, -1.26 e", "1 O on 3 cations at 2.12 Å, -1.34 e", "1 O on 4 cations at 2.19 Å, -1.34 e", "2 OH on 2 cations at 2.21 Å, -0.70 e", "1 OH2 on 1 cation at 2.35 Å, +0.01 e"]}, "cell_A": [[5.063, 0.0, 0.0], [0.0, 5.063, 0.0], [0.0, 0.0, 31.9]], "fractional_positions": {"H": "0.7316 0.7814 0.7809; 0.1694 0.2335 0.7719; 0.4626 0.9176 0.7674; 0.9858 0.5440 0.7360; 0.9861 0.0444 0.2641; 0.4629 0.4179 0.2326; 0.1699 0.7339 0.2281; 0.7318 0.2816 0.2191", "O": "0.5509 0.7449 0.7732; 0.2754 0.1727 0.7488; 0.7817 0.2937 0.7382; 0.1116 0.6932 0.7329; 0.6407 0.8227 0.6867; 0.2416 0.2998 0.6695; 0.7445 0.2803 0.6563; 0.1516 0.8170 0.6501; 0.6925 0.7190 0.5987; 0.2665 0.2410 0.5876; 0.7720 0.2452 0.5727; 0.2075 0.7299 0.5713; 0.7844 0.7459 0.5115; 0.2795 0.2819 0.5070; 0.2794 0.7820 0.4931; 0.7845 0.2460 0.4884; 0.2074 0.2301 0.4288; 0.7720 0.7454 0.4273; 0.2665 0.7412 0.4124; 0.6924 0.2193 0.4013; 0.1518 0.3174 0.3499; 0.7445 0.7809 0.3437; 0.2417 0.8002 0.3305; 0.6409 0.3232 0.3133; 0.1119 0.1936 0.2671; 0.7819 0.7941 0.2619; 0.2757 0.6731 0.2512; 0.5512 0.2452 0.2268", "Zr": "0.4863 0.4900 0.7126; 0.4885 0.0085 0.6280; 0.5161 0.5200 0.5440; 0.5161 0.0202 0.4560; 0.4887 0.5090 0.3720; 0.4867 0.9904 0.2874", "Hf": "0.9858 0.0378 0.7012; 0.0098 0.4913 0.6189; 0.0323 0.0285 0.5374; 0.0322 0.5287 0.4626; 0.0100 0.9917 0.3811; 0.9860 0.5382 0.2988"}}, "notes_on_the_results": {"doubts": ["Any faces with which it leaves its phase are passed over, so its faces needn't be those that it has at other thicknesses.", "It takes a lower and more distorted form than the like films of HfO2 and ZrO2, with which HfO2's fails our marks.", "The bare film that its change counts from is only metastable, 0.13 J/m² over one that has left the phase, in r²SCAN+rVV10.", "No barrier towards the lower film was calculated, so this one may only rest on a shoulder on the way there."]}, "run_times": ["a crystal's r²SCAN+rVV10 relaxation in VASP, with steps from PET-MAD, 6 runs (12 to 24 atoms): 246 to 776 s each on 16 vCPUs (AMD EPYC, Intel Xeon).", "a search of the faces with the learned potential PET-MAD, 5 runs (36 to 48 atoms): 181 to 476 s each on 16 vCPUs (AMD EPYC, Intel Xeon).", "a film's r²SCAN+rVV10 relaxation in VASP, with steps from PET-MAD, 7 runs (36 to 48 atoms): 486 to 1,628 s each on 16 vCPUs (AMD EPYC).", "relaxations with the learned potential PET-MAD, 8 runs (36 to 48 atoms): 46 to 179 s each on 8 vCPUs (AMD EPYC, Intel Xeon).", "a film's single points in VASP, in r²SCAN+rVV10, r²SCAN, PBEsol and the LDA, with Bader's charges by critic2, 2 runs (36 to 48 atoms): 443 to 559 s each on 16 vCPUs (Intel Xeon).", "a film's one-shot HSE06 single point in VASP, after one in r²SCAN+rVV10, 2 runs (36 to 48 atoms): 294 to 560 s each on 16 vCPUs (AMD EPYC, Intel Xeon).", "a film's HSE06 single point in VASP, after one in r²SCAN+rVV10, 2 runs (36 to 48 atoms): 1,664 to 2,769 s each on 32 vCPUs (AMD EPYC, Intel Xeon).", "a crystal's single points in VASP, in r²SCAN+rVV10, r²SCAN, PBEsol and the LDA, with Bader's charges by critic2 (12 atoms): 248 s on 8 vCPUs (AMD EPYC).", "a crystal's one-shot HSE06 single point in VASP, after one in r²SCAN+rVV10, 3 runs (12 atoms): 81 to 210 s each on 8 vCPUs (AMD EPYC, Intel Xeon).", "a crystal's HSE06 single point in VASP, after one in r²SCAN+rVV10 (12 atoms): 675 s on 16 vCPUs (Intel Xeon).", "a crystal's single points in VASP, in r²SCAN+rVV10, r²SCAN, PBEsol and the LDA, with Bader's charges by critic2, 2 runs (12 atoms): 173 to 322 s each on 16 vCPUs (AMD EPYC).", "a crystal's HSE06 single point in VASP, after one in r²SCAN+rVV10, 2 runs (12 atoms): 929 to 1,225 s each on 32 vCPUs (AMD EPYC).", "a molecule's r²SCAN+rVV10 relaxation in VASP, and its single points in the other functionals (3 atoms): 457 s on 16 vCPUs (AMD EPYC)."]}